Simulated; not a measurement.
{"formula": "Ti5Fe4Pd", "space_group": "P4/mmm", "property": "electric field gradients and quadrupole couplings", "method": {"name": "r²SCAN", "program": "our DFT code", "known_error": "In our tests on 74 crystals, none a known magnet or with a U, 83 quadrupole couplings lay typically 10% from the measured ones, but small ones can be far off, and in four salts with nearly degenerate d orbitals Fe's Mössbauer splittings were mostly 1.6 to 3 times too large."}, "notes": ["The gradients are for atoms at rest. Vzz is the tensor's principal value of largest size. A coupling is the size of eQVzz/h, for the isotope's tabulated quadrupole moment Q (Stone, IAEA, INDC(NDS)-0833, 2021). A site's number counts its element's sites in the structure's order.", "The gradient at Pd is what is left of large parts that cancel. In our repeats of gradients over 0.3 × 10²¹ V/m² that passed our other checks, our DFT code's and VASP's sizes differed by over a quarter at 3 of 36 sites of Pd and 12 of 55 of Pt.", "The gradients are those of the magnetic state, whose order, uneven filling of the orbitals or slight distortion can give a site a gradient or an asymmetry that the structure's symmetry forbids. Where it makes a site's atoms differ, the largest is given. An NQR line leaves out the hyperfine field of that order, which would split it.", "The remaining notes are on the crystal's structure and ground state.", "r²SCAN puts the magnetic metals Cr, Fe and Co too low in energy beside many of their compounds, so one that has been made can seem unstable, most of all where that element is among its competing phases.", "r²SCAN can give a metal moments that are too large, or that the real one lacks, and can choose the wrong order."], "caution": "Some of these results are doubtful; see the notes after them.", "values": {"sites": {"Ti1": {"Vzz_1e21_V_per_m2": -0.34, "asymmetry": 0.0, "Vzz_axis": "along c", "isotope": "49Ti", "quadrupole_coupling_size_MHz": 2.03, "highest_NQR_line_MHz": 0.436}, "Ti2": {"Vzz_1e21_V_per_m2": -0.41, "asymmetry": 0.0, "Vzz_axis": "along c", "isotope": "49Ti", "quadrupole_coupling_size_MHz": 2.45, "highest_NQR_line_MHz": 0.526}, "Ti3": {"Vzz_1e21_V_per_m2": 0.47, "asymmetry": 0.0, "Vzz_axis": "along c", "isotope": "49Ti", "quadrupole_coupling_size_MHz": 2.8, "highest_NQR_line_MHz": 0.6}, "Fe1": {"Vzz_1e21_V_per_m2": null}, "Fe2": {"Vzz_1e21_V_per_m2": 0.83, "asymmetry": 0.0}, "Pd": {"Vzz_1e21_V_per_m2": -5.8, "asymmetry": 0.0, "isotope": "105Pd", "quadrupole_coupling_size_MHz": 92.5, "highest_NQR_line_MHz": 27.7}}}, "structure": {"cell": {"a": 2.996, "c": 15.407}, "sites": [["Ti", "1a", 0, 0, 0], ["Ti", "2g", 0, 0, 0.1935], ["Ti", "2g", 0, 0, 0.3853], ["Fe", "2h", 0.5, 0.5, 0.0977], ["Fe", "2h", 0.5, 0.5, 0.2946], ["Pd", "1d", 0.5, 0.5, 0.5]], "relaxed_in": "r²SCAN", "starting_structure": "a calculated one from the Alexandria database"}, "ground_state": {"method": "r²SCAN", "program": "our DFT code", "energy_above_hull_meV_per_atom": 9, "magnetic_order": "antiferromagnetic", "kind_of_order_is_decided_in_this_method": false}, "notes_on_the_results": {"notes": ["In 10²¹ V/m², Vzz comes out as +0.12 (asymmetry 0.00) at Fe1. That isn't given as a value, since it changes much with the k-points.", "At Ti1, a coarser mesh of k-points changes the gradient by 13%.", "At Ti2, a coarser mesh of k-points changes the gradient by 20%.", "At Ti3, a coarser mesh of k-points changes the gradient by 6%.", "At Fe2 and Pd, a coarser mesh of k-points may change the gradient by up to a quarter, or by 0.04 × 10²¹ V/m² where it is small.", "The remaining notes are on the crystal's structure and ground state.", "The magnetic order is undecided, since the lowest states are too close to rank with confidence."]}, "run_times": {"this_property": ["Our DFT code, r²SCAN single point with electric field gradients, 2 runs (20 atoms, spin-polarised): 95 s (324 k-points) and 3.7 min (900 k-points) on 16 vCPUs (AMD EPYC)."]}}